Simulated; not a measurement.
{"formula": "La3LuSe6", "space_group": "Pnnm", "property": "relaxed structure and ground state", "method": {"name": "r²SCAN+D3", "program": "dft", "in_general": "The crystal is relaxed with density functional theory in a plane-wave PAW code, using r²SCAN+D3, with spin. That is r²SCAN, a meta-GGA functional, with the D3(BJ) correction for dispersion forces. DFT starts from a learned potential's guess (PET-MAD or PET-OMat) where that lies near the starting structure, and from the starting structure too where the guess goes far. A few collinear magnetic orders are tried wherever a moment survives, and the relaxation keeps the starting symmetry unless such an order lowers it. All this is at 0 K, for perfectly ordered crystals, without zero-point energy, spin–orbit coupling or a Hubbard U. D3 adds an attraction between pairs of atoms, whose strength goes by their elements and their numbers of neighbours. It is used with Becke–Johnson damping and without its three-body term. D4 has one, but its pair terms differ too, since they depend on charges and have other fitted numbers. In the binding between layers, chains or molecules, that difference outweighed the triples in about half of 38 crystals that we compared. For some elements the pairs' strength can change abruptly with the number of neighbours, which put steps of up to 75 meV per atom in the energies of their measured crystals as we scaled the cells. Such steps turned up with Cr, Mn, Fe, Co, Ni, Ge, Mo, Tc, Ru, Pd, In, Sn, W, Re, Tl and Pb, though seldom with some of them."}, "values": {"volume_Å3_per_atom": 26.95, "density_g_per_cm3": 6.56, "formation_energy_eV_per_atom": -2.322, "band_gap_eV": 0.71, "least_direct_gap_eV": 0.71, "magnetic_order": "none"}, "structure": {"cell": {"a": 14.674, "b": 17.649, "c": 4.163}, "sites": [["La", "4g", 0.2484, 0.1004, 0], ["La", "4g", 0.319, 0.8492, 0], ["La", "4g", 0.4513, 0.2816, 0], ["Lu", "2a", 0, 0, 0], ["Lu", "2c", 0, 0.5, 0], ["Se", "4g", 0.104, 0.2459, 0], ["Se", "4g", 0.1246, 0.8898, 0], ["Se", "4g", 0.1865, 0.71, 0], ["Se", "4g", 0.1871, 0.4772, 0], ["Se", "4g", 0.4091, 0.5774, 0], ["Se", "4g", 0.4768, 0.1046, 0]], "relaxed_in": "r²SCAN+D3", "starting_structure": "a measured one from the Crystallography Open Database", "before_relaxation": {"space_group": "Pnnm", "cell": {"a": 14.62, "b": 17.574, "c": 4.154}, "sites": [["La", "4g", 0.2483, 0.0998, 0], ["La", "4g", 0.3191, 0.8488, 0], ["La", "4g", 0.4509, 0.2814, 0], ["Lu", "2a", 0, 0, 0], ["Lu", "2c", 0, 0.5, 0], ["Se", "4g", 0.105, 0.2457, 0], ["Se", "4g", 0.1255, 0.8902, 0], ["Se", "4g", 0.1866, 0.7102, 0], ["Se", "4g", 0.1875, 0.4764, 0], ["Se", "4g", 0.4091, 0.5785, 0], ["Se", "4g", 0.4767, 0.1051, 0]]}}, "measured": ["Measured at 193 K: a = 14.620 Å, b = 17.574 Å and c = 4.154 Å (Jin et al., Inorganic Chemistry, 2007; COD 4338937). The relaxed volume is 1.0% larger. In the measured cell, the relaxed fractional coordinates put every atom within 0.02 Å of its measured place."], "notes_on_the_results": {"notes": ["Relaxed La₃LuSe₆: space group Pnnm, 40 atoms in the primitive cell, 26.95 Å³ per atom, 6.56 g/cm³", "Neighbours: La1 has 8 Se at 3.00 to 3.35 Å [1 more Se at 4.14 Å]. La2 has 7 Se at 2.94 to 3.13 Å. La3 has 8 Se at 3.04 to 3.22 Å. Lu1 and Lu2 have 6 Se at 2.67 to 2.82 Å [LuSe₆ octahedron, angles 84 to 96°]. Se1 and Se3 have 5 La at 2.99 to 3.33 Å. Se2 has 1 Lu at 2.67 Å and 3 La (1 at 2.94 and 2 at 3.04 Å). Se4 has 1 Lu at 2.77 Å and 4 La (2 at 3.07 and 2 at 3.16 Å). Se5 and Se6 have 2 Lu at 2.80 to 2.82 Å and 3 La at 3.11 to 3.35 Å.", "Formation energy: −2.322 eV per atom, from double hcp La (space group P6_3/mmc), hcp Lu (space group P6_3/mmc, ferromagnetic in r²SCAN+D3, unlike the real metal; the moments lower it by about 25 meV per atom) and trigonal Se (space group P3_121).", "Magnetism: no moments survive from a start with parallel spins.", "Band gap (r²SCAN+D3): 0.71 eV, direct, at Γ."]}, "run_times": {"this_calculation": ["The learned potential PET-MAD, first guess at the structure, which DFT may not use (40 atoms): 10 s on 4 vCPUs (AMD EPYC).", "r²SCAN+D3 single point, 3 runs (40 atoms): from 30 s (48 k-points) to 73 s (60 k-points) on 16 vCPUs, summing to 2.5 min.", "r²SCAN+D3 relaxation (40 atoms, 16 k-points, 6 steps): 89 s on 16 vCPUs (Intel Xeon).", "r²SCAN+D3 single point with band energies, 2 runs (40 atoms, 24 k-points): 21 s (bands at 5 k-points) and 78 s (bands at 68 k-points) on 16 vCPUs (AMD EPYC).", "s-dftd3, D3 dispersion energies at several volumes (40 atoms): 1 s on 4 vCPUs (AMD EPYC).", "Together these used 91 vCPU-minutes."]}}